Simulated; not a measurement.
{"formula": "CuAu4Al3", "space_group": "I4/mmm", "property": "Mössbauer parameters", "of": {"nucleus": "197Au"}, "method": {"name": "r²SCAN", "program": "dft", "known_error": "Those of linear gold(I) were 11 to 38% too small, and those of square-planar gold(III) up to 1.9 mm/s off, most of all where the measured one is near zero."}, "notes": ["Spin–orbit coupling is left out, which can move the gradients at and beside Au. In our tests it moved some heavy elements' by next to nothing, and Bi's in Bi₂Se₃ by over half.", "Where the asymmetry is near 1, the signs and Vzz's axis say little.", "The line was fitted to shifts from −1.47 to +2.45 mm/s, so one outside that range may be further off."], "values": {"sites": {"Au": {"isomer_shift_mm_per_s": null, "quadrupole_splitting_mm_per_s": 0.7, "Vzz_1e21_V_per_m2": 5.86, "asymmetry": 0.88, "Vzz_axis": "at right angles to c"}}}, "structure": {"cell": {"a": 4.532, "c": 12.121}, "sites": [["Cu", "2a", 0, 0, 0], ["Au", "8g", 0, 0.5, 0.1256], ["Al", "2b", 0, 0, 0.5], ["Al", "4e", 0, 0, 0.2445]], "relaxed_in": "r²SCAN", "starting_structure": "a calculated one from the Alexandria database"}, "ground_state": {"method": "r²SCAN", "program": "dft", "energy_above_hull_meV_per_atom": 68, "magnetic_order": "none"}, "notes_on_the_results": {"notes": ["The parameters are for atoms at rest. Velocities are for the γ ray of 77.3 keV. The splitting has the sign of eQVzz, for the ground level's tabulated quadrupole moment Q of +547 mb (Stone, IAEA, INDC(NDS)-0833, 2021).", "At Au the isomer shift comes out as +2.71 mm/s.", "By Löwdin's projections in the DFT code, Au's d orbitals hold 9.63 electrons, and dxy + dx²−y² − (dxz + dyz)/2 − dz² is +0.03, with z along the axis of Vzz. These counts move charge from anions to cations, so they compare only between sites with like neighbours, and to about 0.03 electron. A positive imbalance makes Vzz more positive, but uneven p orbitals, which aren't counted, often outweigh it.", "The isomer shift is against a source in Pt, from the density at the nucleus by a straight line that is fitted to the measured shifts of 12 sites. It misses those by nearly a fifth of their range, so the shift isn't given as a value."]}, "run_times": {"this_property": ["r²SCAN single point with electric field gradients (8 atoms, 3,200 k-points): 25 s on 4 vCPUs (Intel Xeon).", "r²SCAN single point with electric field gradients on a coarser k-mesh as a check (8 atoms, 1,600 k-points): 22 s on 4 vCPUs (Intel Xeon).", "r²SCAN single point (8 atoms, 864 k-points): 18 s on 4 vCPUs (AMD EPYC).", "Together these used 4.3 vCPU-minutes."]}}